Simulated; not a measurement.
{"formula": "AgSbSe2", "space_group": "Pnma", "property": "orbital make-up of the electronic states", "method": {"name": "r²SCAN+rVV10, with Löwdin's projections of the states", "program": "our DFT code", "known_error": "In our tests on 61 crystals, our DFT code and VASP agreed within 0.05 eV on a centre and 1 point on a share nine times in ten, but another choice of orbitals often changes a share by 10 to 60% of itself, and typically moves a centre by 0.1 eV, or by 0.3 for an early metal's d and 0.7 for a metal's p."}, "notes": ["Our DFT code projects the states on free atoms' orbitals, made orthogonal by Löwdin's method, and our own script averages over energy, so counts and shares are approximate.", "A shell's centre is the mean energy of the middle 80% of its filled states, over all its element's atoms, and its marks are the means around their 10% and 90% points. Its count includes its share of the bonds, so a formally empty shell has one too.", "Energies are from the valence-band top, and states are counted down to −12 eV, or −17 for Sb 5s, Sb 5p and Se 4p. A shell may have gaps between its marks, so its centre is a mean and needn't be a level. Weight in a distant band can pull a mark far out, and the centre too.", "The shares of the highest filled and the lowest empty state are means over any states that are degenerate with them. Those within 0.3 eV can differ, since a flatter band nearby can outweigh that state.", "The rest of the states lies in shells that aren't named, such as most elements' outer s, or in no orbital, as between the atoms. Most metals' empty p shells aren't projected on, so their neighbours' counts and shares take in part of that weight.", "These states are calculated without spin–orbit coupling, which would split Sb 5p and Se 4p.", "The remaining notes are on the crystal's structure and ground state.", "r²SCAN+rVV10 puts Cu's and Ag's filled d levels too high, so such a compound's gap is typically 0.6 to 1.1 eV too narrow, and can close."], "caution": "The crystal's structure or ground state is in some doubt; see the notes after the results.", "structure": {"cell": {"a": 6.458, "b": 4.052, "c": 16.142}, "sites": [["Ag", "4c", 0.2356, 0.25, 0.176], ["Sb", "4c", 0.2416, 0.25, 0.9434], ["Se", "4c", 0.1376, 0.25, 0.5812], ["Se", "4c", 0.328, 0.25, 0.3339]], "relaxed_in": "r²SCAN+rVV10", "starting_structure": "a calculated one from the Open Quantum Materials Database"}, "values": {"filled_shells": {"Ag 4d": {"electrons_per_atom": 9.8, "centre_eV": -3.32, "lower_mark_eV": -4.4, "upper_mark_eV": -1.6}, "Sb 5s": {"electrons_per_atom": 1.9, "centre_eV": -8.5, "lower_mark_eV": -12.8, "upper_mark_eV": -1.9}, "Sb 5p": {"electrons_per_atom": 2.5, "centre_eV": null, "lower_mark_eV": null, "upper_mark_eV": -1.3}, "Se 4p": {"electrons_per_atom": 4.6, "centre_eV": -2.72, "lower_mark_eV": -5.6, "upper_mark_eV": -0.4}}, "shares_within_0.3_eV_of_the_valence_band_top_percent": {"Se 4p": 71, "Ag 4d": 16, "Sb 5s": 5, "Sb 5p": 4, "the rest": 3}, "shares_within_0.3_eV_of_the_conduction_band_bottom_percent": {"Sb 5p": 55, "Se 4p": 24, "Sb 5s": 3, "Ag 4d": 2, "the rest": 16}, "shares_of_the_highest_filled_state_percent": {"Se 4p": 72, "Ag 4d": 14, "Sb 5s": 6, "Sb 5p": 5, "the rest": 3}, "shares_of_the_lowest_empty_state_percent": {"Sb 5p": 62, "Se 4p": 13, "Ag 4d": 1, "Sb 5s": 1, "the rest": 24}}, "ground_state": {"method": "r²SCAN+rVV10", "program": "our DFT code", "energy_above_hull_meV_per_atom": 28, "magnetic_order": "none"}, "notes_on_the_results": {"notes": ["Part of Sb 5p lies far down, among the s bands, which pull its lower mark down to −10.4 eV, and can pull its centre too, which comes out at −3.88 eV, so neither is given as a value.", "The remaining notes are on the crystal's structure and ground state.", "The crystal lies 28 meV per atom above another structure of this formula, one built by analogy in space group C2/c."]}, "run_times": {"this_property": ["Our DFT code, r²SCAN+rVV10 single point with density of states (16 atoms, 72 k-points, 504-point k-mesh for the density of states): 84 s on 16 vCPUs (Intel Xeon)."]}}